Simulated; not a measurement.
{"formula": "NbTe3", "space_group": "P2_1/m", "property": "electric field gradients and quadrupole couplings", "method": {"name": "r²SCAN+rVV10", "program": "dft", "known_error": "In our tests on 74 crystals, 83 quadrupole couplings of various elements lay typically 10% from the measured ones, and within 25% four times in five, though small ones can be far off."}, "notes": ["The gradients are for atoms at rest. Vzz is the tensor's principal value of largest size. A coupling is the size of eQVzz/h, for the isotope's tabulated quadrupole moment Q (Stone, IAEA, INDC(NDS)-0833, 2021). A site's number counts its element's sites in the structure's order.", "Spin–orbit coupling is left out, which can move the gradients at and beside Te. In our tests it moved some heavy elements' by next to nothing, and Bi's in Bi₂Se₃ by over half."], "caution": "Some of these results are doubtful; see the notes after them.", "values": {"sites": {"Nb1": {"Vzz_1e21_V_per_m2": -2.08, "asymmetry": 0.35, "Vzz_axis": "at 41° to its shortest bond (to Te)", "isotope": "93Nb", "quadrupole_coupling_size_MHz": 16.1, "highest_NQR_line_MHz": 2.66}, "Nb2": {"Vzz_1e21_V_per_m2": 4.28, "asymmetry": 0.56, "Vzz_axis": "at 81° to its shortest bond (to Te)", "isotope": "93Nb", "quadrupole_coupling_size_MHz": 33.1, "highest_NQR_line_MHz": 5.37}, "Nb3": {"Vzz_1e21_V_per_m2": -2.42, "asymmetry": 0.37, "Vzz_axis": "at 41° to its shortest bond (to Te)", "isotope": "93Nb", "quadrupole_coupling_size_MHz": 18.7, "highest_NQR_line_MHz": 3.08}, "Te1": {"Vzz_1e21_V_per_m2": 2.06, "asymmetry": 0.28}, "Te2": {"Vzz_1e21_V_per_m2": 12.8, "asymmetry": 0.39}, "Te3": {"Vzz_1e21_V_per_m2": 11.0, "asymmetry": 0.7}, "Te4": {"Vzz_1e21_V_per_m2": 54.4, "asymmetry": 0.1}, "Te5": {"Vzz_1e21_V_per_m2": 28.0, "asymmetry": 0.22}, "Te6": {"Vzz_1e21_V_per_m2": 17.6, "asymmetry": 0.71}, "Te7": {"Vzz_1e21_V_per_m2": 53.8, "asymmetry": 0.14}, "Te8": {"Vzz_1e21_V_per_m2": -19.1, "asymmetry": 0.91}, "Te9": {"Vzz_1e21_V_per_m2": 17.1, "asymmetry": 0.62}}}, "structure": {"cell": {"a": 10.927, "b": 3.722, "c": 17.126, "beta": 108.25}, "sites": [["Nb", "2e", 0.1541, 0.25, 0.1165], ["Nb", "2e", 0.1799, 0.25, 0.7887], ["Nb", "2e", 0.793, 0.25, 0.466], ["Te", "2e", 0.0257, 0.25, 0.2445], ["Te", "2e", 0.0573, 0.25, 0.592], ["Te", "2e", 0.0559, 0.25, 0.9327], ["Te", "2e", 0.2467, 0.25, 0.4167], ["Te", "2e", 0.417, 0.25, 0.5757], ["Te", "2e", 0.6645, 0.25, 0.0966], ["Te", "2e", 0.6686, 0.25, 0.9189], ["Te", "2e", 0.6834, 0.25, 0.2833], ["Te", "2e", 0.7017, 0.25, 0.7616]], "relaxed_in": "r²SCAN+rVV10", "starting_structure": "a guess, made by putting other elements into another crystal's structure, and relaxing or resizing it with learned potentials"}, "ground_state": {"method": "r²SCAN+rVV10", "program": "dft", "energy_above_hull_meV_per_atom": 15, "magnetic_order": "none"}, "notes_on_the_results": {"notes": ["By Löwdin's projections, Nb1's d orbitals hold 4.32 electrons, and dxy + dx²−y² − (dxz + dyz)/2 − dz² is 0.00, with z along the axis of Vzz; Nb2's d orbitals hold 4.26 electrons, and dxy + dx²−y² − (dxz + dyz)/2 − dz² is +0.10, with z along the axis of Vzz; Nb3's d orbitals hold 4.32 electrons, and dxy + dx²−y² − (dxz + dyz)/2 − dz² is −0.01, with z along the axis of Vzz. These counts move charge from anions to cations, so they compare only between sites with like neighbours, and to about 0.03 electron. A positive imbalance makes Vzz more positive, but uneven p orbitals, which aren't counted, often outweigh it.", "At Te1, Te2, Te3, Te4, Te5, Te6, Te7, Te8 and Te9, a coarser mesh of k-points may change the gradient by up to a quarter, or by 0.04 × 10²¹ V/m² where it is small.", "Where the asymmetry is near 1, Vzz's sign and axis say little."]}, "run_times": {"this_property": ["r²SCAN+rVV10 single point with electric field gradients, 2 runs (24 atoms): 49 s (280 k-points) and 85 s (160 k-points) on 16 vCPUs.", "r²SCAN+rVV10 single point (24 atoms, 160 k-points): 1.9 min on 16 vCPUs (Intel Xeon).", "Together these used 66 vCPU-minutes."]}}